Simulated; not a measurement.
{"formula": "BaW2TeO9", "space_group": "P2_1", "property": "large polarons", "method": {"name": "r²SCAN, by Fröhlich's model and Feynman's solution of it, from the band masses, the Born charges and the vibrations at Γ", "program": "dft", "known_error": "In our tests on six simple semiconductors and halides, the electrons' coupling lay within 20% of the value that follows from measurements in five (listed by Devreese, arXiv:cond-mat/0004497) and was half of it in CuCl (whose measured phonon we took from memory), and holes, edges of d or f bands and compounds of Pb, Bi or Po weren't tested."}, "notes": ["Spin–orbit coupling is left out. Where an edge is made of the levels of W or Te, other than s levels, it can change that carrier's mass severalfold, and the other values change with the mass.", "Masses are in electron masses, at the polar phonons' energy from each band edge, and α is the Fröhlich coupling. The model leaves out short-range forces, which can trap a carrier whatever its α.", "Here k is in the reciprocal vectors of the cell that is given.", "The remaining notes are on the crystal's structure and ground state.", "A real form can lie above another if it is made at high pressure or temperature. DFT can also misrank two forms, as r²SCAN puts rutile above anatase, and hcp Co above bcc.", "In a wide-gap oxide of Ti, V, Nb, Ta, Mo or W, the gap in r²SCAN is typically 0 to 15% below the measured edge of absorption, by our tests."], "caution": "Some of these results are doubtful; see the notes after them.", "structure": {"cell": {"a": 5.518, "b": 7.471, "c": 8.914, "beta": 90.38}, "sites": [["Ba", "2a", 0.2339, 0, 0.4372], ["W", "2a", 0.2797, 0.5201, 0.2638], ["W", "2a", 0.2777, 0.6985, 0.8243], ["Te", "2a", 0.1231, 0.2588, 0.9134], ["O", "2a", 0.0117, 0.144, 0.7037], ["O", "2a", 0.0399, 0.4813, 0.8289], ["O", "2a", 0.0494, 0.3413, 0.1254], ["O", "2a", 0.2074, 0.6779, 0.0564], ["O", "2a", 0.2123, 0.7195, 0.6314], ["O", "2a", 0.2692, 0.3719, 0.416], ["O", "2a", 0.4668, 0.9047, 0.8562], ["O", "2a", 0.4826, 0.0463, 0.1712], ["O", "2a", 0.478, 0.6844, 0.3334]], "relaxed_in": "r²SCAN", "starting_structure": "a measured one from the Crystallography Open Database"}, "values": {"electron_frohlich_coupling": null, "electron_polaron_binding_meV": null, "electron_polaron_mass_m_e": null, "hole_frohlich_coupling": 6.65, "hole_polaron_binding_meV": null, "hole_polaron_mass_m_e": null, "mean_longitudinal_polar_phonon_meV": 49}, "ground_state": {"method": "r²SCAN", "program": "dft", "energy_above_hull_meV_per_atom": 8, "magnetic_order": "none"}, "notes_on_the_results": {"notes": ["ε∞ is 4.16 and ε₀ is 19.1, and 1/ε∞ − 1/ε₀, as a mean over directions, is 0.187. The longitudinal polar modes that screen most lie between 14 and 111 meV. One mean stands for them only roughly.", "Electrons, at the zone-boundary point k = (0.5, 0.5, −0.5): the conductivity mass is 2.1, and α uses ⟨√m⟩² = 2.4, over 2 bands. Summed over the polar modes, α is 5.23, and with a mean phonon of 48 meV the length √(ħ/2mω) is 5.7 Å. The polaron is bound by 274 meV, and its mass is 19. With the band's anisotropy, the coupling is taken to add to the polaron's mass as α = 6.40 would in a round band. The bands' mixing, which is left out, would make the polaron heavier. By direction and band, the masses run from about 0.51 to 9.8 or more, so one mass stands for them only roughly. The polaron's mass is unsure, since at so strong a coupling it rises steeply with any error in α, and the carrier may trap itself. None of these numbers for the electrons counts as a value, since in r²SCAN another valley at a point near k = (0.02, 0, 0.28), or a flat stretch of the band, lies within 0.05 eV of their edge, and the model leaves that out.", "Holes, at a point near k = (0.31, 0, 0): the conductivity mass is 3.7, and α uses ⟨√m⟩² = 4.0. Summed over the polar modes, α is 6.65, and with a mean phonon of 49 meV the length √(ħ/2mω) is 4.4 Å. The polaron is bound by 373 meV, and its mass is 53. By direction and band, the masses run from about 2.7 to 8.3 or more, so one mass stands for them only roughly. The polaron's binding and mass count as no value, since so strongly coupled a carrier may well trap itself and hop, which a large polaron's model doesn't describe.", "The remaining notes are on the crystal's structure and ground state.", "The crystal lies 8 meV per atom above another structure of this formula, in space group Pnma."]}, "run_times": {"this_property": ["r²SCAN DFPT Γ-point phonons, permittivity and Born charges with their ground state (26 atoms, 24 k-points, further k-points of its own for the field's response): 88 s on 16 vCPUs (AMD EPYC).", "r²SCAN single point with band energies, 4 runs (26 atoms, 24 k-points): from 15 s (bands at 20 k-points) to 54 s (bands at 197 k-points) on 16 vCPUs (AMD EPYC), summing to 2.2 min.", "r²SCAN single point with band energies, 2 runs (26 atoms, 24 k-points): 20 s (bands at 1 k-point) and 28 s (bands at 6 k-points) on 4 vCPUs (AMD EPYC).", "Together these used 62 vCPU-minutes."]}}